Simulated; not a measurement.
{"formula": "V2(HPO4)3(PO4)", "space_group": "P1", "property": "refractive index and optical absorption", "method": {"name": "r²SCAN+U by independent particles, moved to HSE06's gap, without excitons, local fields, phonons or spin–orbit coupling", "program": "dft", "known_error": "We have no test on magnets, and in our tests on 54 other crystals with direct gaps over 1.2 eV, it missed the refractive index measured below the gap by 3% on average."}, "notes": ["HSE06 can hold up moments and open a false gap in a compound that is really a metal, as many with one d electron or a mixed valence are.", "The onsets share the error of HSE06's gap. In our tests on seven magnetic oxides of Ti or V, HSE06's gap was 0.9 to 2.2 eV wider than the measured one.", "Coordinates of k are in the reciprocal axes of the conventional cell.", "The remaining notes are on the crystal's structure and ground state.", "r²SCAN+U can choose the wrong magnetic order, or give one to a crystal that really has none.", "A U can give moments to a compound with one d electron that really has none, as it does the metal SrVO₃, and VO₂, whose ions really pair."], "caution": "Some of these results are doubtful; see the notes after them.", "values": {"refractive_index_at_long_wavelengths": 2.03, "electronic_permittivity": 4.11, "refractive_index_at_589_nm": 2.2, "refractive_index_at_589_nm_by_polarisation": {"nearly perpendicular to the ab plane": 2.1, "at 14° from b": 2.18, "at 28° from a": 2.31}, "birefringence_at_long_wavelengths": 0.152, "birefringence_at_589_nm": 0.202, "abbe_number": null, "onset_of_direct_absorption_at_1_per_μm_eV": 2.39, "onset_above_band_gap_eV": 0.13, "onset_of_direct_absorption_at_10_per_μm_eV": 3.19, "direct_absorption_at_589_nm_per_μm": 0, "efficiency_of_an_ideal_solar_cell_0.5_μm_thick_by_direct_absorption_percent": 12.4}, "structure": {"cell": {"a": 4.857, "b": 7.073, "c": 7.942, "alpha": 89.91, "beta": 90.37, "gamma": 104.14}, "sites": [["V", "1a", 0, 0, 0], ["V", "1a", 0.4976, 0.5041, 0.4959], ["H", "1a", 0.3366, 0.0726, 0.5961], ["H", "1a", 0.6533, 0.9361, 0.3956], ["H", "1a", 0.9566, 0.489, 0.9826], ["P", "1a", 0.1137, 0.7654, 0.655], ["P", "1a", 0.3813, 0.7297, 0.147], ["P", "1a", 0.6137, 0.2667, 0.8436], ["P", "1a", 0.8818, 0.2425, 0.3375], ["O", "1a", 0.0537, 0.8306, 0.8322], ["O", "1a", 0.1567, 0.3489, 0.4272], ["O", "1a", 0.1894, 0.8796, 0.1518], ["O", "1a", 0.2307, 0.5455, 0.0649], ["O", "1a", 0.2303, 0.9477, 0.5464], ["O", "1a", 0.3118, 0.6304, 0.665], ["O", "1a", 0.3453, 0.1694, 0.9437], ["O", "1a", 0.473, 0.7096, 0.3311], ["O", "1a", 0.5205, 0.2968, 0.6627], ["O", "1a", 0.6565, 0.8371, 0.0527], ["O", "1a", 0.6849, 0.3784, 0.3267], ["O", "1a", 0.7615, 0.0602, 0.4456], ["O", "1a", 0.7602, 0.4615, 0.9227], ["O", "1a", 0.8128, 0.1272, 0.8393], ["O", "1a", 0.8385, 0.6574, 0.5666], ["O", "1a", 0.9438, 0.1766, 0.1609]], "relaxed_in": "r²SCAN+U (U = 1 eV on V)", "starting_structure": "a calculated one from the Alexandria database"}, "ground_state": {"method": "r²SCAN+U", "program": "dft", "energy_above_hull_meV_per_atom": 46, "magnetic_order": "ferromagnetic", "kind_of_order_is_decided_in_this_method": false}, "notes_on_the_results": {"notes": ["Every transition is moved up by 1.32 eV, which makes the least direct gap 2.34 eV, as in HSE06. The band gap in HSE06 is 2.26 eV, and without phonons nothing is absorbed between the two.", "The transition across r²SCAN+U's least direct gap, at the zone-boundary point k = (0.5, −0.5, 0), is forbidden or nearly so: its Kane energy 2|p|²/m is under 0.01 eV. No transition at that point up to 3.0 eV higher has a mean Kane energy of 1 eV.", "Some polarisation reaches 1 per μm at 2.36 eV, and at 2.45 eV all of them do, a spread of 0.09 eV. The first polarisation lies at 43° from a and the last at 41° from c, 80° apart.", "Up to 9 eV, the mean ε₂, smoothed by 0.1 eV, has peaks of 0.59 at 2.5 eV, 5.6 at 3.7 eV and 1.8 at 7.3 eV.", "The mean index rises by 0.0816 from 656 to 486 nm, for an Abbe number of 14.7, which doesn't count, since the crystal absorbs at or near those wavelengths.", "Sunlight (AM1.5G) offers 9.7 mA/cm² above the band gap of 2.26 eV, of which a film 500 nm thick on a mirror, with no reflection at its front, absorbs 6.9 by direct transitions. With only the radiative loss of a perfect absorber with that gap, a film's efficiency would be 12.4%. That is as uncertain as the absorption near the edge.", "The shift exceeds the gap that it corrects, so the strength of the absorption near the edge is uncertain. Where that absorption is strong, the index is uncertain too, even at long wavelengths. In a magnet one shift for all transitions is crude, and those within an ion's own shell, which colour many such crystals, are missing.", "The remaining notes are on the crystal's structure and ground state.", "The magnetic order is undecided, since the lowest states are too close to rank with confidence.", "The gap depends on the order: in r²SCAN+U and on the same k-points, another state, with opposed spins and no net moment, has a gap that is 0.07 eV wider."]}, "run_times": {"this_property": ["HSE06 single point with band energies (25 atoms, 32 k-points, bands at 5 k-points, spin-polarised): 2.3 min on 16 vCPUs (Intel Xeon).", "r²SCAN+U single point with independent-particle optics (25 atoms, 160 k-points, 146 bands, k·p interpolation between the k-points, spin-polarised): 2.9 min on 16 vCPUs (Intel Xeon).", "r²SCAN+U single point with independent-particle optics (25 atoms, 160 k-points, 1 k-point for the optics, 41 empty bands, spin-polarised): 2.6 min on 16 vCPUs (Intel Xeon).", "Together these used 2.1 vCPU-hours."]}}